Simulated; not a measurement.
{"formula": "Rb2UZrO6", "space_group": "Fm-3m", "property": "effective masses", "method": {"name": "r²SCAN without spin–orbit coupling or phonons, as the bare bands' conductivity masses, averaged over each edge's carriers at 300 K", "program": "The DFT code and BoltzTraP2 26.3.1"}, "notes": ["The distance to the next band is the least at one k-point, among the states within 0.1 eV of the edge.", "A density-of-states mass gives the effective density of states at 300 K, and can lie under the conductivity mass where a band isn't parabolic.", "Values are capped at 50 mₑ. A heavier mass is only rough, and the interpolation's noise can make it far too light.", "In reality an actinide's 5f bands are much changed by spin–orbit coupling and by correlation, which are left out, so the figures for any edge that is made of them are only a rough guide.", "Coordinates of k are in the reciprocal axes of the conventional cell.", "The remaining notes are on the crystal's structure and ground state.", "Where empty 5f levels set the gap, that in r²SCAN can be far narrower than a hybrid functional's, and we haven't tested it against measurement.", "With spin–orbit coupling a gap in r²SCAN is usually too narrow, so it needn't be nearer the real one than the gap without."], "caution": "Some of these results are doubtful; see the notes after them.", "structure": {"cell": {"a": 8.45}, "sites": [["Rb", "8c", 0.25, 0.25, 0.25], ["U", "4a", 0, 0, 0], ["Zr", "4b", 0.5, 0.5, 0.5], ["O", "24e", 0.2486, 0, 0]], "relaxed_in": "r²SCAN", "starting_structure": "a calculated one from the Alexandria database"}, "values": {"electron_mass_mₑ": "over 50", "electron_density_of_states_mass_mₑ": 45, "effective_density_of_conduction_states_at_300_K_per_cm3": 7.5e+21, "conduction_bottom_at": "Γ", "distance_to_the_next_conduction_band_eV": 0.46, "hole_mass_mₑ": 2.9, "hole_density_of_states_mass_mₑ": 25, "effective_density_of_valence_states_at_300_K_per_cm3": 3.1e+21, "valence_top_at": "near k = (0.98, 0.31, 0)", "distance_to_the_next_valence_band_eV": 0.0}, "ground_state": {"method": "r²SCAN", "program": "dft", "energy_above_hull_meV_per_atom": 30, "magnetic_order": "none"}, "notes_on_the_results": {"notes": ["Electrons, whose edge lies at Γ: 800 mₑ in all directions. Their density-of-states mass, with all bands and valleys, is 44.7 mₑ. At the edge's own wavevector, the next band lies 0.83 eV higher. Among the states within 0.1 eV of the edge, that vertical distance falls to about 0.46 eV.", "The valence band comes within 0.02 eV of its top at Γ too.", "With spin–orbit coupling the conduction bottom is at L, so the electrons' masses may differ from these."], "on_the_method": {"known_error": "We have no test on bands as narrow as its electrons', whose masses depend strongly on the functional, and whose real carriers often hop as small polarons."}}, "run_times": {"this_property": ["r²SCAN single point with band energies, 3 runs (10 atoms, 4×4×4 k-mesh): from 6 s (bands at 1 k-point) to 20 s (bands at 112 k-points) on 4 vCPUs (Intel Xeon), summing to 36 s.", "r²SCAN single point with band energies, 4 runs (10 atoms, 4×4×4 k-mesh): from 6 s (bands at 252 k-points) to 17 s (bands at 320 k-points) on 16 vCPUs (Intel Xeon), summing to 44 s.", "BoltzTraP2, band interpolation and Boltzmann transport (10 atoms, 7 bands, 531 irreducible k-points): 16 s on 4 vCPUs (AMD EPYC).", "Together these used 15 vCPU-minutes."]}}